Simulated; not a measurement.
{"formula": "C14H14ClN", "space_group": "P-1", "property": "band gap under pressure", "method": {"name": "r²SCAN+rVV10, from cells of slightly less and more volume with the shape and atoms relaxed, at 0 K", "program": "dft", "known_error": "In our tests of r²SCAN on nine mostly stiff crystals without moments, the gap's dE/d ln V was on average 1.0 eV from the measured one and its dE/dP 7 meV per GPa, though a soft crystal's error per GPa can be many times that."}, "notes": ["Its molecules, chains or layers are only weakly bound to one another, so the modulus, and any slope per GPa, is rough.", "The remaining notes are on the crystal's structure and ground state.", "In a crystal of molecules, the gap in r²SCAN+rVV10 was typically 35 to 45% narrower than by G₀W₀ in our tests."], "caution": "Some of these results are doubtful; see the notes after them.", "structure": {"cell": {"a": 7.926, "b": 8.458, "c": 8.857, "alpha": 93.09, "beta": 94.78, "gamma": 113.97}, "sites": [["C", "2i", -0.0105, 0.1654, 0.1551], ["C", "2i", 0.0304, 0.1572, 0.3073], ["C", "2i", 0.1332, 0.2346, 0.0622], ["C", "2i", 0.2087, 0.7979, 0.3549], ["C", "2i", 0.2168, 0.2173, 0.3728], ["C", "2i", 0.2296, 0.6406, 0.4195], ["C", "2i", 0.2761, 0.8346, 0.1991], ["C", "2i", 0.316, 0.2914, 0.1222], ["C", "2i", 0.3622, 0.2828, 0.278], ["C", "2i", 0.4196, 0.681, 0.4974], ["C", "2i", 0.4226, 0.2589, 0.5861], ["C", "2i", 0.4469, 0.2477, 0.7546], ["C", "2i", 0.4548, 0.6674, 0.6501], ["C", "2i", 0.4842, 0.8892, 0.1968], ["H", "2i", 0.0772, 0.8972, 0.6188], ["H", "2i", 0.0618, 0.7747, 0.3477], ["H", "2i", 0.1539, 0.8808, 0.894], ["H", "2i", 0.0992, 0.2414, 0.9423], ["H", "2i", 0.1295, 0.59, 0.5008], ["H", "2i", 0.193, 0.5367, 0.327], ["H", "2i", 0.2013, 0.7174, 0.1195], ["H", "2i", 0.2386, 0.9364, 0.1561], ["H", "2i", 0.2831, 0.9135, 0.4356], ["H", "2i", 0.3109, 0.2187, 0.7925], ["H", "2i", 0.4263, 0.3426, 0.0504], ["H", "2i", 0.4379, -0.0117, 0.7314], ["H", "2i", 0.4562, 0.6251, 0.1891], ["H", "2i", 0.482, 0.0853, 0.9193], ["N", "2i", 0.25, 0.2102, 0.5243], ["Cl", "2i", 0.2737, 0.5907, 0.7631]], "relaxed_in": "r²SCAN+rVV10", "starting_structure": "a measured one from the Crystallography Open Database"}, "values": {"gap_slope_with_pressure_meV_per_GPa": -98.9, "gap_slope_with_log_volume_eV": 1.15, "least_direct_gap_slope_with_log_volume_eV": 0.94, "hydrostatic_bulk_modulus_GPa": 11.6}, "ground_state": {"method": "r²SCAN+rVV10", "program": "dft", "energy_above_hull_meV_per_atom": 176, "band_gap_eV": 3.12, "magnetic_order": "none"}, "notes_on_the_results": {"notes": ["With 2% less and more volume (steps of 0.02 in ln V), and the shape and atoms relaxed, the pressure changes by +0.25 and −0.21 GPa, which is a bulk modulus of 11.6 GPa. Each 1% of volume changes a by 0.32%, b by 0.35% and c by 0.26%, and the angles too.", "The r²SCAN+rVV10 gap changes by −23 meV when squeezed and by +23 meV when stretched, so dE/d ln V is 1.15 eV and dE/dP is −98.9 meV per GPa.", "The least direct gap changes by −19 meV when squeezed and by +19 meV when stretched, so its dE/d ln V is 0.94 eV and its dE/dP is −80.6 meV per GPa.", "A slope of under 1 eV in the volume is within the method's error, so even its sign is unsure.", "The remaining notes are on the crystal's structure and ground state.", "Its volume ends 9% smaller than in the measured structure from which it began. The calculation leaves out thermal and zero-point expansion."]}, "run_times": {"this_property": ["r²SCAN+rVV10 relaxation in a fixed cell, 11 runs (60 atoms, 96 k-points): from 51 s (1 step) to 3.5 min (10 steps) on 16 vCPUs (Intel Xeon), summing to 22 min.", "r²SCAN+rVV10 single point with band energies, 3 runs (60 atoms, 3×3×3 k-mesh, bands at 54 k-points): 22 to 39 s each on 16 vCPUs (Intel Xeon), summing to 85 s.", "Together these used 6.2 vCPU-hours."]}}